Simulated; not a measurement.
{"formula": "Al2O3", "space_group": "R-3c", "property": "refractive index and optical absorption", "method": {"name": "r²SCAN by independent particles, moved to HSE06's gap, without excitons, local fields, phonons or spin–orbit coupling", "program": "dft", "known_error": "In our tests on 54 crystals with direct gaps over 1.2 eV, it missed the refractive index measured below the gap by 3% on average, while Abbe numbers were about a quarter too high, and absorption near the edge was often only half the measured."}, "notes": ["The onsets share the error of HSE06's gap. In our tests on 19 crystals other than halides to which it gave over 6 eV, HSE06 missed the measured gap, mostly an edge of absorption, by 0.65 eV on average, and was usually too narrow.", "The remaining notes are on the crystal's structure and ground state.", "The gap in r²SCAN is typically 20 to 30% too narrow, by our tests."], "values": {"refractive_index_at_long_wavelengths": 1.71, "electronic_permittivity": 2.92, "refractive_index_at_589_nm": 1.72, "refractive_index_at_589_nm_by_polarisation": {"across c": 1.72, "along c": 1.71}, "birefringence_at_long_wavelengths": 0.01, "birefringence_at_589_nm": 0.01, "abbe_number": 95, "onset_of_direct_absorption_at_1_per_μm_eV": 8.14, "onset_above_band_gap_eV": 0.03, "onset_of_direct_absorption_at_10_per_μm_eV": 8.69, "direct_absorption_at_589_nm_per_μm": 0, "efficiency_of_an_ideal_solar_cell_0.5_μm_thick_by_direct_absorption_percent": 0.0}, "measured": ["The measured optical gap is about 8.8 eV, at an unstated temperature, taken here to be of the form with space group R-3c (quoted by Moreira et al., ACS Omega, 2026).", "The measured electronic permittivity is 3.04, along c, at room temperature, by spectroscopic ellipsometry, on a single crystal (Hilfiker et al., arXiv:2101.06595, 2021).", "The measured electronic permittivity is 3.07, in the basal plane, at room temperature, by spectroscopic ellipsometry, on a single crystal (Hilfiker et al., arXiv:2101.06595, 2021).", "The measured refractive index is 1.753, for light polarised along c, in the long-wavelength limit, without the lattice's share, from the high-frequency dielectric constant (assessed by Stokey et al., Applied Physics Letters, 2022).", "The measured refractive index is 1.754, for light polarised in the basal plane, in the long-wavelength limit, without the lattice's share, from the high-frequency dielectric constant (assessed by Stokey et al., Applied Physics Letters, 2022).", "A measured optical gap includes the effect of vibrations, which usually narrow it, by as much as 1 eV in the widest gaps. The exciton's binding lowers it too, and only some calculations include that. It can lie above a calculated one where the gap is indirect or forbidden, or where it is read from a Tauc plot, which depends on the kind of transition that is assumed.", "An index that is measured with visible or near-infrared light lies above its long-wavelength limit, and the more so the nearer the light is to the gap.", "Measured: electronic permittivity 3.1 (single crystal, 300 K).", "Measured: refractive index 1.76 (sapphire, visible).", "Measured: refractive index 1.76 (sapphire, single crystal, at 1000 nm, in the basal plane).", "Measured: refractive index 1.76 (at 590 nm, along c).", "Measured: refractive index 1.76 (sapphire, birefringent).", "Measured: refractive index 1.755 (single crystal, at 694 nm, along c, 300 K).", "Measured: refractive index 1.77 (ruby, ruby).", "Measured: refractive index 1.768 (at 590 nm, in the basal plane).", "Measured: refractive index 1.762 (corundum, single crystal, at 589 nm, along c).", "Measured: size of the birefringence 0.0079 (sapphire, single crystal, at 900 nm).", "Measured: size of the birefringence 0.0082 (corundum, at 589 nm).", "Measured: size of the birefringence 0.008 (sapphire, single crystal, at 1053 nm)."], "structure": {"cell": {"a": 4.759, "c": 12.995}, "sites": [["Al", "12c", 0, 0, 0.1481], ["O", "18e", 0.3064, 0, 0.25]], "relaxed_in": "r²SCAN", "starting_structure": "a measured one from the Crystallography Open Database"}, "ground_state": {"method": "r²SCAN", "program": "dft", "energy_above_hull_meV_per_atom": 0, "magnetic_order": "none"}, "notes_on_the_results": {"notes": ["Every transition is moved up by 0.97 eV, which makes the least direct gap 8.10 eV, as in HSE06. That is also its band gap.", "The transition across r²SCAN's least direct gap, at Γ, is allowed: its Kane energy 2|p|²/m is 4.6 eV, as a mean over polarisations (0.00 across c and 14 along c). Another strong transition lies only 0.05 eV higher, and isn't counted.", "The polarisations' onsets lie close together: their spread, from where one reaches 1 per μm to where all do, is 0.04 eV.", "Up to 15 eV, the mean ε₂, smoothed, has a peak of 5.3 at 13.3 eV."]}, "run_times": {"this_property": ["HSE06 single point with band energies (10 atoms, 4×4×4 k-mesh, bands at 1 k-point): 11 s on 16 vCPUs (Intel Xeon).", "r²SCAN single point with independent-particle optics, 2 runs (10 atoms, 6×6×6 k-mesh): 4 s (1 k-point for the optics, 19 empty bands) and 3.4 min (26 empty bands) on 4 vCPUs (Intel Xeon).", "Together these used 17 vCPU-minutes."]}}